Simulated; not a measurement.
{"formula": "Ba(AsF6)2", "space_group": "P1", "property": "point defect", "of": {"defect": "Ge on As's site", "site": ["As", "1a", 0.9002, 0.6747, 0.7371]}, "method": {"name": "r²SCAN+rVV10 supercell at one k-point, searched from several starting structures in PBEsol, relaxed in VASP, given its energies by single points in our DFT code, corrected for its size, and set against HSE06's band edges", "program": "VASP 6.6.1 for the supercells' structures, with our DFT code for their energies, our DFT code for the band edges and the permittivity, and pydefect 0.10.1 for the correction", "known_error": "Twenty-four acceptors' levels were 0.26 eV from measured ones on average, and mostly too deep; formation energies were 0.5 eV off for Schottky and Frenkel pairs, nearly all in halides, and a like calculation of neutral oxygen vacancies was 0.8 eV off. All those tests but the oxygen vacancies' had VASP's energies for the supercells, and not our DFT code's. The cells weren't relaxed again in our DFT code, which would usually change the energies only slightly. A capture's relaxation and emission peak are more sensitive to that."}, "notes": ["Charges from +1 to −1 were calculated, in a supercell of 60 atoms whose images lie 9.8 Å apart. There, at one mean-value k-point, away from Γ, VASP relaxed 14 defect structures with PBEsol, and then, with r²SCAN+rVV10, the best at each charge that the defect held. A relaxation stops, often at its first step in the second functional, once it is predicted to gain under 4 meV more in the first or 8 meV in the second, and that gain is counted. One that runs out of steps may have up to 50 meV left. The size correction (after Kumagai and Oba) uses a static permittivity of 3.8 to 4.9 by axis. Of two sites it is on the one that is lowest at a charge of −1, by 0.03 eV in PBEsol. Its other charges were started only there, and on another site its levels may differ.", "The remaining notes are on the crystal's structure and ground state.", "The gap of a halide in r²SCAN+rVV10 is typically 25 to 35% too narrow, by our tests."], "caution": "Some of these results are doubtful; see the notes after them.", "values": {"host_band_gap_eV": 8.05, "stable_charges": [1, 0, -1], "further_charges_may_be_stable": true, "transition_levels": [{"charges": "+1/0", "above_valence_band_eV": 0.69, "below_conduction_band_eV": 7.37}, {"charges": "0/-1", "above_valence_band_eV": 2.53, "below_conduction_band_eV": 5.53}], "formation_energy_with_fermi_level_at_valence_band_top_eV": {"+1": null, "0": 1.95, "-1": 4.48}, "formation_energy_with_fermi_level_in_mid_gap_eV": 0.46, "growth_for_these_energies": {"favours_the_defect": "most", "chemical_potentials_from_elements_at_0_K_eV": {"Ge": -8.53, "As": -8.11}, "in_equilibrium_with": ["F₂ gas at 1000 K and 1 bar", "solid GeF₄ from our own calculations", "solid BaGeF₆ from the Materials Project"]}, "unpaired_electrons": {"+1": null, "0": 1, "-1": 0}, "capture_of_a_carrier": {"charge_before": 0, "captures": "electron", "zero_phonon_line_eV": 5.53, "relaxation_energy_eV": 2.73, "mean_phonon_energy_meV": 52, "huang_rhys_factor": 52.2, "classical_barrier_to_nonradiative_capture_eV": 0.71, "emission_peak_if_radiative_eV": 2.79, "emission_width_at_300_K_eV": 1.02}}, "structure": {"cell": {"a": 4.907, "b": 5.307, "c": 9.556, "alpha": 76.6, "beta": 74.54, "gamma": 62.52}, "sites": [["Ba", "1a", 0, 0, 0], ["As", "1a", 0.4859, 0.5433, 0.2646], ["As", "1a", 0.9002, 0.6747, 0.7371], ["F", "1a", 0.0508, 0.512, 0.9065], ["F", "1a", 0.1001, 0.8836, 0.7138], ["F", "1a", 0.0845, 0.7476, 0.2861], ["F", "1a", 0.2105, 0.407, 0.652], ["F", "1a", 0.4546, 0.4612, 0.0965], ["F", "1a", 0.4509, 0.2412, 0.3538], ["F", "1a", 0.5191, 0.8523, 0.1496], ["F", "1a", 0.5228, 0.6446, 0.4104], ["F", "1a", 0.5892, 0.9331, 0.8489], ["F", "1a", 0.6913, 0.4653, 0.7942], ["F", "1a", 0.7356, 0.8453, 0.5885], ["F", "1a", 0.8889, 0.3548, 0.2093]], "relaxed_in": "r²SCAN+rVV10", "starting_structure": "a guess, made by putting other elements into another crystal's structure, and relaxing or resizing it with learned potentials"}, "ground_state": {"method": "r²SCAN+rVV10", "program": "our DFT code", "energy_above_hull_meV_per_atom": 0, "magnetic_order": "none"}, "notes_on_the_results": {"notes": ["Aligned by the mean electrostatic potential, HSE06's valence-band top lies 1.18 eV below r²SCAN+rVV10's, and its conduction-band bottom 0.56 eV above r²SCAN+rVV10's, whose gap is 6.32 eV with the supercell's settings. Unless it is said below, a deep level stays put while those edges move, so its depth changes by that edge's shift.", "The formation energies and levels are from single points in our DFT code with r²SCAN+rVV10, at the same k-point, on the structures that VASP relaxed: the perfect cell's and the defect's at charges of +1, 0 and −1. The elements' energies are our DFT code's too, as the chemical potentials are. The structures, the spins, the orbitals that decide which states count and the relaxation that follows a capture are VASP's. So are r²SCAN's own gap and band edges above, and the energy by which the perfect crystal traps a carrier, which therefore compares only roughly with the energies here.", "At a charge of −1, it has 6 F at 1.73 to 1.93 Å, where As had 6 F at 1.68 to 1.82 Å. At a charge of 0, with one unpaired electron and 96% of the atoms' spin on two F, it has 6 F at 1.77 to 1.86 Å, where As had 6 F at 1.68 to 1.82 Å, and one F atom has moved 0.7 Å off its site. At a charge of +1, it has 5 F at 1.72 to 1.90 Å, where As had 6 F at 1.68 to 1.82 Å (of which 1 F is now 2.49 Å away), and one F atom has moved 1.8 Å off its site, and two F have formed a bond of 1.64 Å.", "At a charge of 0 the defect can capture an electron from the conduction-band bottom, which frees 5.53 eV. The atoms then move, by 6.3 amu^½ Å in mass-weighted distance, and give 2.73 eV to phonons, so the emission peaks at 2.79 eV. Of that relaxation, 0.57 eV is the correction for the cell's size, mostly for the ions' polarisation beyond it. The motion and its forces are only those within the cell. By the forces that set off that motion, the phonons' mean energy is 52 meV, and so the Huang–Rhys factor is 52. That makes the band 0.89 eV wide at half its height in the cold, and 1.02 eV at 300 K. The two states' parabolas cross 0.71 eV up, which is the classical barrier to capture without light. Any error in HSE06's gap passes into these energies. Stiff modes rule the phonons' mean energy, so the Huang–Rhys factor is a lower bound. The electron is taken from its band's edge, though by this method it first traps itself in this crystal, by 2.01 eV, which would lower the zero-phonon line by as much. In our tests in GaN, this method's emission peaks were 0.15 to 0.9 eV too low.", "F₂ is taken as no richer than at 1000 K and 1 bar, and all else is at 0 K. With the Fermi level less than 3.57 eV below the conduction-band bottom its energy is below zero, so it would form until it had pushed the Fermi level back.", "The level (+1/0) lies inside r²SCAN's own valence band, and would leave the gap if it moved with that edge to HSE06's. By this method, the last hole at a charge of +1 is bound hardly more deeply, if at all, than one that traps itself in the perfect crystal, which gains 1.71 eV with its self-interaction avoided. So it may belong or pass to the host, and that charge may not be stable. No charge more negative than −1 was calculated, so any level at which this Ge takes electrons into its own s shell is missing. This Ge has no valence electron left to give once the defect's charge is −1, so at +1 the further holes are on the host's atoms. Only the nearest neighbours are listed, so longer bonds may be left out. HSE06 often makes so wide a gap too narrow, by a few tenths of an eV or, in the widest, by over 2 eV, so levels may lie further from one edge or both than is given, and one just inside the true gap may be missed. The edges' error also passes into the formation energies of charged states, and of those with a shallow or localised carrier.", "With two or more holes, this defect may have a lower structure than the search found, since the atoms around it can then bond or move in more ways than were tried. So the values that this is likeliest to change aren't given, and the others are for the structures that were found."]}, "run_times": {"this_property": ["Our DFT code, r²SCAN single point (15 atoms, 60 k-points): 22 s on 4 vCPUs (AMD EPYC).", "Our DFT code, r²SCAN single point (15 atoms, 192 k-points): 12 s on 16 vCPUs (AMD EPYC).", "Our DFT code, r²SCAN single point with band energies, 2 runs (15 atoms, 60 k-points): 9 s (bands at 52 k-points) and 17 s (bands at 176 k-points) on 16 vCPUs (AMD EPYC).", "Our DFT code, HSE06 single point with band energies (15 atoms, 24 k-points, bands at 2 k-points): 84 s on 16 vCPUs (AMD EPYC).", "Our DFT code, r²SCAN single point with band energies (15 atoms, 96 k-points, bands at 4 k-points): 11 s on 16 vCPUs (AMD EPYC).", "Our DFT code, r²SCAN DFPT Γ-point phonons, permittivity and Born charges with their ground state (15 atoms, 60 k-points, further k-points of its own for the field's response): 45 s on 16 vCPUs (AMD EPYC).", "pydefect, finite-size charge corrections, 14 runs: 2 to 3 s each on 4 vCPUs, summing to 33 s.", "Our DFT code, r²SCAN+rVV10 single point, 4 runs (60 atoms, 1 k-point): from 16 s to 38 s (spin-polarised) on 4 vCPUs (Intel Xeon), summing to 93 s.", "Our DFT code, r²SCAN+rVV10 single point with band energies (15 atoms, 96 k-points, bands at 4 k-points): 33 s on 4 vCPUs (Intel Xeon).", "Its runs, timed or not, include those on the perfect crystal, and any on an element, but not those behind its hull of competing phases."]}}